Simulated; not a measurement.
{"formula": "Ag5BiF8", "space_group": "I-4m2", "property": "Bader charges", "method": {"name": "r²SCAN, with Bader's analysis of the density", "program": "our DFT code", "known_error": "In our tests on over 100 crystals, our DFT code's and VASP's mean charges of an element differed by 0.01 e in the median, and by about 0.3 e at most, in perchlorates, where our DFT code's match a calculation with all the electrons."}, "notes": ["A Bader charge is not an oxidation state: in a salt it's usually smaller, and in an alloy it also counts how the atoms share the space.", "Our own script averages the atoms' charges, and gives any maximum of the density on a bond between two like atoms of a non-metal or metalloid to those atoms.", "The values leave out spin–orbit coupling.", "The remaining notes are on the crystal's structure and ground state.", "r²SCAN puts Cu's and Ag's filled d levels too high, so such a compound's gap is typically 1 to 2 eV too narrow, and can close."], "values": {"mean_charges_e": {"Ag": 0.75, "Bi": 2.28, "F": -0.75}, "mean_basin_volumes_Å3": {"Ag": 17.8, "Bi": 15.5, "F": 12.8}}, "structure": {"cell": {"a": 7.478, "c": 7.419}, "sites": [["Ag", "2a", 0, 0, 0], ["Ag", "8i", 0.249, 0, 0.328], ["Bi", "2c", 0, 0.5, 0.25], ["F", "8i", 0.2051, 0, 0.6539], ["F", "8i", 0.3168, 0, 0.0143]], "relaxed_in": "r²SCAN", "starting_structure": "a calculated one from the Alexandria database"}, "ground_state": {"method": "r²SCAN", "program": "our DFT code", "energy_above_hull_meV_per_atom": 7, "magnetic_order": "none"}, "notes_on_the_results": {"notes": ["The remaining notes are on the crystal's structure and ground state.", "Another structure of this formula, one built by analogy with a form of TlAg₅F₈, in space group I-4, lies 6 meV per atom below the crystal."]}, "run_times": {"this_property": ["Our DFT code, r²SCAN single point with Bader charges (14 atoms, 192 k-points): 14 s on 4 vCPUs (AMD EPYC)."]}}